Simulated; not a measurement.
{"material": "amorphous Er₀.₇Al₀.₃O₀.₉₁N₀.₃₉ on monolayer WSe₂", "family": "amorphous insulators on monolayer channels", "design": {"channel": "WSe2", "host": "Er", "guest": "Al", "share": 0.3, "nitrogen": 0.3}, "what": "one periodic stack of amorphous Er₀.₇Al₀.₃O₀.₉₁N₀.₃₉ and monolayer WSe₂, with two interfaces", "formula": "Al17Er40W12H8N23O55Se24", "method": "A stack is periodic, with one perfect trigonal prismatic sheet of 12 formula units between the two faces of a film of the insulator. The film was melted and quenched alone by the learned potential PET-MAD, with every mass set to 25 u, and four hydrogens on each face, which extra anions balance (two H₂O in an oxide). Restraints kept it within 21 Å, the anions apart, and each hydrogen on an anion near its face. That potential, with D3's dispersion, laid the sheet on the film and set the stack's height. Then r²SCAN+rVV10 relaxed its atoms for up to about eight steps at Γ, and r²SCAN at one other k-point lined up the sheet and the film's middle by the potentials at their atoms. The insulator's edges are medians over 6 cells of the glass alone, which PET-MAD quenched and r²SCAN relaxed. They are from PBE0 with 1/ε∞ of exact exchange, in one snapshot of PET-MAD's zero-point and 300 K vibrations. The sheet is cut from the 2H crystal, as r²SCAN+rVV10 relaxes that. Its edges are the free sheet's in HSE06, each moved as spin–orbit coupling moves r²SCAN's. The code is our DFT code, but for the crystal, the spin–orbit shifts and the glass's ε∞, which are VASP's.", "check_against_measurements": {"summary": "This method failed its check, against 20 barriers for holes by photoemission on MoS₂ and WS₂ of one or more layers. A change of insulator was 1.31 eV off (root mean square), where 0.5 was allowed and predicting no change gives 1.28. The values were 1.0 eV off, and the worst, one each of TiO₂ and ZnO, 2.5 eV. Three changes of channel on silica were 0.95 eV off, against 0.57. Six conduction edges by internal photoemission were from 0.4 eV too low to 1.4 eV too high. These figures are from before hydrogen was tethered to the anions in the melt. The channel's gap, which the barrier for electrons subtracts, is unchecked, as are the density, the permittivity and the bonds.", "properties": {}}, "known_limit": "Where our DFT code holds a lanthanide's 4f shell in the core, it uses pslibrary's PAW files with an added f projector. That projector was set by agreement with VASP, so a repeat in VASP isn't wholly independent.", "caveats": ["The barriers rest on the dipoles of the film's faces, which the potential and the assumed amount of hydrogen set, and the standard errors leave that out. The potential feels no long-range field, and nothing keeps a film unpolarised. So a stack's barriers are for the film's middle, between faces whose own can differ by 2 eV. An insulator that is grown on a sheet may meet it quite differently, and its screening of the sheet's gap isn't included.", "A stack has a gap if r²SCAN gives it over 0.3 eV at its one k-point. The others are averaged in, and the mean is unsound if they are the majority.", "The learned potential treated Er as Y. DFT has Er with its 4f shell in the core, so the edges leave out any 4f levels.", "By our own rule, a cell is partly crystallised if its cations' strongest Bragg peak is over half a perfect crystal's. Glassy ones have 0.15 to 0.4 of it, and some lie between.", "The hybrid's gaps of these glasses can miss those of real films by about 2 eV either way. Silica's is 9.9 eV against a measured 8.9 (Afanas'ev and Stesmans, 2000).", "The quick quench leaves defects in some films, such as molecules of water, or silicon with under four anions."], "this_stack": {"electron_barrier_ev": 2.08, "hole_barrier_ev": 0.203, "r2scan_gap_at_one_k_point_ev": 0.804}, "mean_of_all_stacks": {"electron_barrier_ev": 2.279, "hole_barrier_ev": 0.004, "percent_with_a_gap": 87.5}, "partly_crystallised": false, "strongest_bragg_peak_of_the_cations": 0.18, "closest_pair_across_without_hydrogen": {"atoms": "Se–O", "angstrom": 3.15}, "hydrogens_on_no_anion": 0, "oxygens_with_two_or_more_hydrogens": 0, "quench_ps": 14.4, "structure_from_learned_potential": {"lattice_angstrom": [[11.424, 0.0, 0.0], [-5.712, 9.894, 0.0], [0.0, 0.0, 25.791]], "sites_fractional": [["W", 0.1515, 0.6358, 0.0474], ["Se", 0.8174, 0.3011, 0.9862], ["Se", 0.8191, 0.3033, 0.1141], ["W", 0.3202, 0.9722, 0.0482], ["Se", 0.984, 0.636, 0.9836], ["Se", 0.9871, 0.6367, 0.113], ["W", 0.1522, 0.1381, 0.0492], ["Se", 0.8194, 0.8054, 0.9853], ["Se", 0.82, 0.8034, 0.1139], ["W", 0.3176, 0.4689, 0.0481], ["Se", 0.9858, 0.1371, 0.9848], ["Se", 0.9857, 0.1374, 0.1147], ["W", 0.4869, 0.8053, 0.0477], ["Se", 0.1507, 0.4678, 0.9835], ["Se", 0.151, 0.4694, 0.112], ["W", 0.4852, 0.3024, 0.0497], ["Se", 0.1522, 0.9714, 0.9843], ["Se", 0.1513, 0.97, 0.1124], ["W", 0.6539, 0.6366, 0.0494], ["Se", 0.3198, 0.3027, 0.9846], ["Se", 0.3182, 0.3043, 0.1135], ["W", 0.8194, 0.9712, 0.0498], ["Se", 0.487, 0.636, 0.984], ["Se", 0.4852, 0.6377, 0.1119], ["W", 0.651, 0.1356, 0.05], ["Se", 0.319, 0.8044, 0.9833], ["Se", 0.3194, 0.8041, 0.1108], ["W", 0.8189, 0.4696, 0.0493], ["Se", 0.487, 0.1381, 0.9842], ["Se", 0.4849, 0.136, 0.1142], ["W", 0.9851, 0.8028, 0.0487], ["Se", 0.6508, 0.4675, 0.9856], ["Se", 0.6529, 0.4698, 0.1142], ["W", 0.9852, 0.3023, 0.0494], ["Se", 0.6549, 0.9724, 0.9846], ["Se", 0.6509, 0.9685, 0.1144], ["O", 0.5861, 0.1712, 0.2897], ["O", 0.4802, 0.2744, 0.8611], ["Er", 0.2581, 0.609, 0.3579], ["Er", 0.4383, 0.0435, 0.6557], ["Er", 0.4573, 0.1091, 0.8117], ["Er", 0.7509, 0.2037, 0.7337], ["Er", 0.0273, 0.5716, 0.6432], ["Al", 0.0522, 0.3455, 0.6949], ["Er", 0.2369, 0.3653, 0.5884], ["N", 0.8873, 0.1974, 0.7907], ["Er", 0.3902, 0.5762, 0.2258], ["O", 0.542, 0.6811, 0.2795], ["O", 0.2423, 0.6308, 0.8236], ["Er", 0.1261, 0.7401, 0.849], ["Al", 0.3599, 0.0104, 0.445], ["N", 0.0148, 0.9793, 0.6048], ["Er", 0.9271, 0.7103, 0.3257], ["O", 0.0755, 0.1687, 0.2658], ["O", 0.0687, 0.6885, 0.567], ["O", 0.857, 0.3473, 0.8724], ["O", 0.7928, 0.9767, 0.4603], ["N", 0.4026, 0.8023, 0.6318], ["N", 0.2441, 0.3379, 0.8482], ["N", 0.548, 0.9907, 0.7231], ["O", 0.0629, 0.5051, 0.405], ["N", 0.3172, 0.2309, 0.6006], ["Er", 0.3903, 0.1244, 0.3107], ["O", 0.933, 0.8443, 0.5055], ["Er", 0.4618, 0.8386, 0.7932], ["Er", 0.641, 0.9978, 0.5002], ["N", 0.6498, 0.2912, 0.7822], ["N", 0.2466, 0.0323, 0.6829], ["O", 0.5202, 0.2695, 0.6844], ["O", 0.4254, 0.5589, 0.6201], ["O", 0.993, 0.3533, 0.2251], ["O", 0.1194, 0.2395, 0.6691], ["O", 0.4291, 0.7765, 0.4064], ["Er", 0.4972, 0.5082, 0.3352], ["Er", 0.1088, 0.0127, 0.3814], ["O", 0.5194, 0.1014, 0.4783], ["O", 0.3891, 0.3835, 0.2488], ["O", 0.3688, 0.5142, 0.3955], ["Er", 0.0765, 0.3869, 0.4796], ["O", 0.7857, 0.0638, 0.2617], ["Al", 0.7114, 0.1371, 0.3044], ["Er", 0.9133, 0.0236, 0.6683], ["N", 0.7119, 0.6207, 0.581], ["Er", 0.4089, 0.6341, 0.4702], ["Er", 0.9338, 0.7667, 0.5808], ["Er", 0.878, 0.1337, 0.3988], ["O", 0.8805, 0.2022, 0.6666], ["Er", 0.6743, 0.3103, 0.4562], ["O", 0.8884, 0.8276, 0.2632], ["Er", 0.0503, 0.1459, 0.804], ["N", 0.1585, 0.9266, 0.3091], ["Al", 0.8966, 0.5674, 0.7372], ["O", 0.4099, 0.0164, 0.3809], ["O", 0.2727, 0.1512, 0.7829], ["N", 0.731, 0.5371, 0.7089], ["N", 0.2364, 0.4703, 0.2901], ["O", 0.5613, 0.0085, 0.8453], ["O", 0.7864, 0.557, 0.4636], ["N", 0.8873, 0.27, 0.3289], ["Al", 0.1958, 0.046, 0.6164], ["N", 0.0547, 0.8892, 0.8396], ["Er", 0.6563, 0.4159, 0.6204], ["O", 0.2894, 0.8881, 0.7952], ["Er", 0.7782, 0.1288, 0.8641], ["Er", 0.0861, 0.9804, 0.2382], ["O", 0.5902, 0.3749, 0.5219], ["O", 0.0212, 0.2723, 0.5533], ["Al", 0.6711, 0.5553, 0.515], ["Al", 0.1064, 0.5016, 0.2552], ["O", 0.8223, 0.4828, 0.366], ["Al", 0.5332, 0.8545, 0.6835], ["O", 0.2015, 0.6006, 0.4987], ["Er", 0.3158, 0.3112, 0.4301], ["Al", 0.5967, 0.3807, 0.7387], ["Er", 0.2894, 0.7908, 0.5528], ["N", 0.0677, 0.6054, 0.3023], ["N", 0.4625, 0.425, 0.7624], ["O", 0.017, 0.7133, 0.6978], ["O", 0.8895, 0.0189, 0.8625], ["Er", 0.7398, 0.8618, 0.3016], ["Er", 0.0492, 0.6936, 0.4624], ["N", 0.7114, 0.6609, 0.3599], ["Er", 0.8147, 0.2223, 0.5905], ["Er", 0.808, 0.8016, 0.4343], ["O", 0.2284, 0.6235, 0.2104], ["Er", 0.3274, 0.5152, 0.7907], ["O", 0.2539, 0.8584, 0.4747], ["O", 0.1903, 0.828, 0.2184], ["O", 0.2917, 0.117, 0.4566], ["Al", 0.3734, 0.3032, 0.821], ["N", 0.9993, 0.7961, 0.4034], ["N", 0.7589, 0.0037, 0.5693], ["Er", 0.7296, 0.4287, 0.8508], ["O", 0.3201, 0.1295, 0.2271], ["N", 0.9515, 0.4368, 0.7184], ["Er", 0.125, 0.9056, 0.7468], ["O", 0.6164, 0.7554, 0.7919], ["O", 0.2885, 0.4131, 0.5009], ["O", 0.6481, 0.9973, 0.351], ["Al", 0.9457, 0.2164, 0.2656], ["O", 0.9004, 0.9698, 0.3648], ["O", 0.1494, 0.3723, 0.7536], ["Al", 0.4705, 0.9064, 0.3621], ["O", 0.6112, 0.6545, 0.4852], ["Er", 0.0081, 0.4288, 0.8045], ["Al", 0.9506, 0.4495, 0.3489], ["Er", 0.9502, 0.0456, 0.5303], ["O", 0.5904, 0.1782, 0.5927], ["O", 0.4865, 0.8018, 0.5251], ["O", 0.6733, 0.8294, 0.6685], ["Er", 0.4162, 0.173, 0.541], ["O", 0.8226, 0.2457, 0.4677], ["O", 0.2918, 0.9787, 0.5817], ["O", 0.3516, 0.812, 0.3117], ["Al", 0.7187, 0.5311, 0.3974], ["Er", 0.6085, 0.7545, 0.5837], ["O", 0.8452, 0.4272, 0.6046], ["O", 0.079, 0.2127, 0.4342], ["N", 0.939, 0.5925, 0.8079], ["N", 0.7168, 0.6256, 0.874], ["O", 0.4208, 0.6781, 0.7184], ["Er", 0.6137, 0.6469, 0.7228], ["Er", 0.309, 0.2451, 0.699], ["N", 0.2955, 0.245, 0.3442], ["O", 0.9554, 0.9619, 0.7467], ["Al", 0.2283, 0.3034, 0.2921], ["O", 0.1708, 0.4938, 0.6493], ["Al", 0.3411, 0.6276, 0.6549], ["Al", 0.1988, 0.7946, 0.2877], ["O", 0.5563, 0.3878, 0.4041], ["Er", 0.8331, 0.8297, 0.8279], ["H", 0.391, 0.3073, 0.2318], ["H", 0.3763, 0.1352, 0.1981], ["H", 0.2736, 0.8999, 0.2045], ["H", 0.2127, 0.6974, 0.2004], ["H", 0.7639, 0.6488, 0.9092], ["H", 0.1145, 0.9713, 0.8624], ["H", 0.6198, 0.6006, 0.8825], ["H", 0.2483, 0.3493, 0.8874]]}, "structure_after_r2scan": {"lattice_angstrom": [[11.424, 0.0, 0.0], [-5.712, 9.894, 0.0], [0.0, 0.0, 25.791]], "sites_fractional": [["W", 0.102, 0.6118, 0.0445], ["Se", 0.7673, 0.2783, 0.9807], ["Se", 0.7686, 0.2794, 0.1106], ["W", 0.2677, 0.9471, 0.0449], ["Se", 0.935, 0.6131, 0.9802], ["Se", 0.9364, 0.6123, 0.11], ["W", 0.1008, 0.1126, 0.0458], ["Se", 0.7693, 0.7817, 0.9814], ["Se", 0.769, 0.7798, 0.1107], ["W", 0.2668, 0.4456, 0.0451], ["Se", 0.9348, 0.1131, 0.9806], ["Se", 0.9351, 0.1143, 0.111], ["W", 0.4363, 0.7806, 0.0444], ["Se", 0.1012, 0.4448, 0.9794], ["Se", 0.1006, 0.4458, 0.1099], ["W", 0.4352, 0.2795, 0.0455], ["Se", 0.1007, 0.9468, 0.9805], ["Se", 0.1016, 0.9467, 0.1108], ["W", 0.603, 0.6125, 0.0455], ["Se", 0.2679, 0.2784, 0.9809], ["Se", 0.268, 0.2797, 0.1102], ["W", 0.7688, 0.9473, 0.0461], ["Se", 0.4358, 0.6121, 0.9804], ["Se", 0.4352, 0.6131, 0.1095], ["W", 0.6017, 0.1124, 0.0455], ["Se", 0.2685, 0.7806, 0.9794], ["Se", 0.269, 0.7802, 0.1081], ["W", 0.7683, 0.4456, 0.0454], ["Se", 0.4354, 0.1134, 0.9802], ["Se", 0.4352, 0.1125, 0.1098], ["W", 0.9358, 0.7801, 0.0457], ["Se", 0.6014, 0.4453, 0.9805], ["Se", 0.6024, 0.4457, 0.1104], ["W", 0.9352, 0.28, 0.0454], ["Se", 0.6037, 0.9475, 0.9801], ["Se", 0.601, 0.9458, 0.1105], ["O", 0.5898, 0.1536, 0.2918], ["O", 0.4945, 0.273, 0.8532], ["Er", 0.2703, 0.6066, 0.3625], ["Er", 0.4476, 0.0442, 0.6526], ["Er", 0.4719, 0.113, 0.7962], ["Er", 0.7564, 0.2202, 0.7202], ["Er", 0.0436, 0.5659, 0.6349], ["Al", 0.0548, 0.3484, 0.6971], ["Er", 0.2594, 0.3873, 0.5813], ["N", 0.8958, 0.2103, 0.7737], ["Er", 0.404, 0.5893, 0.2332], ["O", 0.5584, 0.6831, 0.2864], ["O", 0.3027, 0.6741, 0.83], ["Er", 0.1571, 0.7589, 0.8395], ["Al", 0.3719, 0.0139, 0.4488], ["N", 0.0165, 0.9819, 0.6126], ["Er", 0.9447, 0.7167, 0.3361], ["O", 0.0919, 0.1684, 0.2735], ["O", 0.0788, 0.7086, 0.568], ["O", 0.8598, 0.3524, 0.8643], ["O", 0.8073, 0.9858, 0.4652], ["N", 0.4024, 0.8054, 0.6338], ["N", 0.2519, 0.3353, 0.8421], ["N", 0.5614, 0.0055, 0.7203], ["O", 0.0828, 0.4778, 0.4054], ["N", 0.3085, 0.2334, 0.6012], ["Er", 0.4022, 0.1221, 0.3161], ["O", 0.9388, 0.841, 0.5142], ["Er", 0.4836, 0.8466, 0.7937], ["Er", 0.6531, 0.0046, 0.5031], ["N", 0.6729, 0.3083, 0.7758], ["N", 0.262, 0.0353, 0.6814], ["O", 0.5335, 0.2768, 0.6824], ["O", 0.435, 0.5722, 0.616], ["O", 0.0081, 0.3492, 0.2311], ["O", 0.1097, 0.2191, 0.6967], ["O", 0.4334, 0.7734, 0.4111], ["Er", 0.5149, 0.5157, 0.3399], ["Er", 0.1165, 0.0244, 0.3866], ["O", 0.5305, 0.1119, 0.4829], ["O", 0.3922, 0.3916, 0.2412], ["O", 0.3897, 0.5218, 0.399], ["Er", 0.0964, 0.3898, 0.4808], ["O", 0.8006, 0.0577, 0.2674], ["Al", 0.7197, 0.128, 0.3088], ["Er", 0.9131, 0.0301, 0.6732], ["N", 0.7236, 0.6303, 0.5874], ["Er", 0.4228, 0.639, 0.4745], ["Er", 0.9398, 0.7654, 0.6026], ["Er", 0.894, 0.1413, 0.4048], ["O", 0.9, 0.2176, 0.6591], ["Er", 0.6898, 0.3211, 0.4684], ["O", 0.9048, 0.8282, 0.2734], ["Er", 0.0665, 0.1682, 0.7884], ["N", 0.1731, 0.9286, 0.3175], ["Al", 0.9084, 0.5861, 0.7257], ["O", 0.4247, 0.0169, 0.3853], ["O", 0.2889, 0.1536, 0.777], ["N", 0.7383, 0.5516, 0.7042], ["N", 0.2549, 0.4767, 0.2937], ["O", 0.5745, 0.026, 0.8388], ["O", 0.7995, 0.5687, 0.4708], ["N", 0.8924, 0.2658, 0.3333], ["Al", 0.2007, 0.0473, 0.617], ["N", 0.0833, 0.9041, 0.8415], ["Er", 0.6743, 0.4227, 0.6202], ["O", 0.305, 0.8952, 0.7852], ["Er", 0.7926, 0.1406, 0.847], ["Er", 0.0997, 0.9791, 0.2485], ["O", 0.5996, 0.387, 0.5294], ["O", 0.0392, 0.2708, 0.553], ["Al", 0.6858, 0.5691, 0.5213], ["Al", 0.1193, 0.5009, 0.2596], ["O", 0.8463, 0.4939, 0.3756], ["Al", 0.5392, 0.8608, 0.6834], ["O", 0.2234, 0.5889, 0.5145], ["Er", 0.3357, 0.3162, 0.4299], ["Al", 0.609, 0.396, 0.7352], ["Er", 0.3017, 0.7944, 0.554], ["N", 0.0808, 0.604, 0.3081], ["N", 0.471, 0.4331, 0.7601], ["O", 0.0189, 0.7199, 0.6793], ["O", 0.9123, 0.0429, 0.8494], ["Er", 0.7553, 0.8625, 0.3093], ["Er", 0.0424, 0.7412, 0.482], ["N", 0.7271, 0.666, 0.3674], ["Er", 0.8319, 0.2304, 0.5844], ["Er", 0.8159, 0.8102, 0.4398], ["O", 0.2346, 0.6189, 0.2112], ["Er", 0.3365, 0.5247, 0.7941], ["O", 0.2632, 0.8614, 0.4787], ["O", 0.1903, 0.8251, 0.2245], ["O", 0.3005, 0.1196, 0.4572], ["Al", 0.3828, 0.3034, 0.8159], ["N", 0.0079, 0.8172, 0.4107], ["N", 0.7668, 0.0082, 0.5716], ["Er", 0.7159, 0.4166, 0.848], ["O", 0.3279, 0.123, 0.2329], ["N", 0.9513, 0.4477, 0.7085], ["Er", 0.1353, 0.9062, 0.7418], ["O", 0.6401, 0.7745, 0.7917], ["O", 0.3073, 0.4136, 0.4987], ["O", 0.6574, 0.9893, 0.3556], ["Al", 0.9578, 0.2127, 0.2725], ["O", 0.9085, 0.9775, 0.3706], ["O", 0.1563, 0.4199, 0.7558], ["Al", 0.4798, 0.9035, 0.3661], ["O", 0.6239, 0.6668, 0.4916], ["Er", 0.9949, 0.441, 0.7935], ["Al", 0.963, 0.4468, 0.3542], ["Er", 0.9568, 0.0419, 0.5383], ["O", 0.6021, 0.1869, 0.5926], ["O", 0.4989, 0.8111, 0.5268], ["O", 0.6791, 0.8347, 0.6689], ["Er", 0.4239, 0.183, 0.544], ["O", 0.8336, 0.2494, 0.477], ["O", 0.3047, 0.9889, 0.5807], ["O", 0.3625, 0.8085, 0.315], ["Al", 0.7335, 0.5345, 0.4047], ["Er", 0.6204, 0.7615, 0.5854], ["O", 0.8597, 0.434, 0.5969], ["O", 0.0996, 0.2147, 0.4318], ["N", 0.9778, 0.6319, 0.7933], ["N", 0.7448, 0.634, 0.8671], ["O", 0.4327, 0.6843, 0.7189], ["Er", 0.6221, 0.6581, 0.7245], ["Er", 0.3217, 0.2464, 0.6957], ["N", 0.3348, 0.2679, 0.3429], ["O", 0.9642, 0.9549, 0.7463], ["Al", 0.2508, 0.3109, 0.2918], ["O", 0.1811, 0.4832, 0.6485], ["Al", 0.3485, 0.6299, 0.6557], ["Al", 0.2087, 0.7932, 0.2936], ["O", 0.5746, 0.3888, 0.4135], ["Er", 0.8677, 0.8494, 0.8226], ["H", 0.4052, 0.3213, 0.2257], ["H", 0.391, 0.1283, 0.207], ["H", 0.2718, 0.8966, 0.2092], ["H", 0.2176, 0.6935, 0.2045], ["H", 0.8034, 0.6593, 0.8998], ["H", 0.1451, 0.0, 0.8552], ["H", 0.6572, 0.6295, 0.8793], ["H", 0.2316, 0.3196, 0.8805]]}, "definitions": "The barrier for holes is the channel's valence edge less the insulator's, and that for electrons is the insulator's conduction edge less the channel's. By our own rule, the glass's valence edge passes over one filled level for every 20 anions, which in oxides usually puts it 0.2 to 0.7 eV under the highest, and with nitrogen can put it further. Its conduction edge passes over up to as many empty levels that are spread over fewer than ten atoms.", "run_times": ["r²SCAN and HSE06 on the channel in our DFT code, 2 runs (3 to 12 atoms): 24 to 45 s each on 16 vCPUs (AMD EPYC, Intel Xeon).", "melt, quench and vibrations of the glass with PET-MAD, 6 runs (106 atoms): 1,478 to 2,058 s each on 4 vCPUs (AMD EPYC).", "r²SCAN relaxation of the glass in our DFT code, 6 runs (106 atoms): 102 to 420 s each on 16 vCPUs (AMD EPYC).", "levels of the glass in our DFT code, once with HSE06 and twice with dielectric-dependent PBE0, 6 runs (106 atoms): 199 to 638 s each on 16 vCPUs (AMD EPYC, Intel Xeon).", "melt and quench of the film with PET-MAD, 16 runs (143 atoms): 1,095 to 1,635 s each on 4 vCPUs (AMD EPYC, Intel Xeon).", "relaxation of the sheet on the film with PET-MAD and D3, 16 runs (179 atoms): 256 to 771 s each on 4 vCPUs (AMD EPYC, Intel Xeon).", "r²SCAN+rVV10 relaxation of the stack in our DFT code, 16 runs (179 atoms): 114 to 290 s each on 16 vCPUs (AMD EPYC, Intel Xeon)."]}